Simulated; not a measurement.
{"formula": "WCl6", "space_group": "R-3", "property": "relaxed structure and ground state", "method": {"name": "r²SCANh", "program": "dft", "in_general": "The crystal is relaxed with density functional theory in a plane-wave PAW code, using r²SCANh, a hybrid of r²SCAN with a tenth of exact exchange, with spin. DFT starts from a learned potential's guess (PET-MAD or PET-OMat) where that lies near the starting structure, and from the starting structure too where the guess goes far. A few collinear magnetic orders are tried wherever a moment survives, and the relaxation keeps the starting symmetry unless such an order lowers it. All this is at 0 K, for perfectly ordered crystals, without zero-point energy, spin–orbit coupling, a Hubbard U or long-range dispersion forces. Here r²SCAN relaxes each crystal first and searches its magnetic orders. r²SCANh then relaxes it again on a coarser k-mesh, and its energy is corrected to the usual mesh by the change that r²SCAN shows between the two. That leaves an error of about 2 meV per atom in an insulator, and up to 20 in a metal. Where both functionals give a crystal no moments and a gap of over 0.15 eV, and r²SCAN shows that the coarser mesh displaces its structure, that is corrected in the same way."}, "values": {"volume_Å3_per_atom": 27.9, "density_g_per_cm3": 3.37, "formation_energy_eV_per_atom": -1.023, "band_gap_eV": 2.61, "least_direct_gap_eV": 2.7, "magnetic_order": "none"}, "structure": {"cell": {"a": 6.272, "c": 17.196}, "sites": [["W", "3a", 0, 0, 0], ["Cl", "18f", 0.006, 0.3007, 0.0768]], "relaxed_in": "r²SCANh", "starting_structure": "a measured one from the Crystallography Open Database", "before_relaxation": {"space_group": "R-3", "cell": {"a": 6.088, "c": 16.68}, "sites": [["W", "3a", 0, 0, 0], ["Cl", "18f", 0, 0.295, 0.08]]}}, "measured": ["Measured at an unlisted temperature: a = 6.088 Å and c = 16.680 Å (Recueil des Travaux Chimiques des Pays-Bas et de la Belgique 62, 197, 1943; COD 1537510). Cells that old were often given in kX units, and so may be 0.2% too short. The relaxed volume is 9.4% larger. In the measured cell, the relaxed fractional coordinates put every atom within 0.07 Å of its measured place."], "notes_on_the_results": {"notes": ["Relaxed WCl₆: space group R-3, 7 atoms in the primitive cell, 27.90 Å³ per atom, 3.37 g/cm³", "Neighbours: W has 6 Cl at 2.29 Å [WCl₆ octahedron]. Cl has 1 W at 2.29 Å.", "The strongest bonds, judged by their lengths, form separate WCl₆ groups, and the shortest contact between those is Cl–Cl at 3.66 Å.", "Formation energy: −1.023 eV per atom, from bcc W (space group Im-3m) and Cl₂ molecules.", "Magnetism: no moments.", "r²SCAN had relaxed the crystal to 27.62 Å³ per atom.", "Band gap (r²SCANh): 2.61 eV, indirect, from the zone-boundary point k = (0, 0.5, 1) to Γ. The least direct gap is 2.70 eV, at the zone-boundary point k = (0, 0.5, 1). On this structure r²SCAN's gap is 1.96 eV, and its least direct gap is 2.04 eV. Here k is in the reciprocal axes of the conventional cell."]}, "run_times": {"this_calculation": ["r²SCAN single point, 3 runs (7 atoms): from 4 s (3×3×3 k-mesh) to 6 s (6×6×6 k-mesh) on 4 vCPUs (AMD EPYC), summing to 15 s.", "r²SCAN relaxation (7 atoms, 4×4×4 k-mesh, 7 steps): 7 s on 4 vCPUs (AMD EPYC).", "r²SCAN relaxation (7 atoms, 6×6×6 k-mesh, 2 steps): 7 s on 16 vCPUs (Intel Xeon).", "r²SCANh relaxation (7 atoms, 3×3×3 k-mesh, 6 steps): 13 s on 16 vCPUs (AMD EPYC).", "r²SCAN single point with band energies, 2 runs (7 atoms, 4×4×4 k-mesh): 4 s (bands at 25 k-points) and 6 s (bands at 68 k-points) on 4 vCPUs (AMD EPYC).", "r²SCANh single point with band energies (7 atoms, 4×4×4 k-mesh, bands at 2 k-points): 15 s on 16 vCPUs (Intel Xeon).", "Together these used 11 vCPU-minutes."]}}